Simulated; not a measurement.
{"material": "amorphous SiO₂/largely crystalline HfO₂ with an oxide layer of 50% Eu and 50% Lu, at 10.9×10¹⁴ cations/cm²", "family": "thinner and thicker dipole layers between amorphous silica and largely crystalline hafnia", "design": {"dopant": "Eu", "codopant": "Lu", "share": 50, "cations": 12}, "added_cations_1e14_per_cm2": {"Eu": 5.44, "Lu": 5.44}, "method": "Learned potentials made this structure. NEP89 quenched the two films, and PET-MAD relaxed them, and then, with every mass set to 25 u, melted the middle of the stack at 5000 K, held it at 3200 K for 4.5 ps, cooled it to 1400 K in 9 ps and then to 100 K, and relaxed it. r²SCAN in VASP at 420 eV (PAW, Γ point, dipole correction) then relaxed it for up to 12 steps, towards 0.12 eV/Å. Atoms tagged 0 stayed where the potentials put them, and those tagged 2 moved as one body. A threshold shift is the vacuum step of a blank, which is the same stack with a layer of HfO₂, less this stack's. The learned potential is poor for open 4f shells, so it melted Y in place of Eu, and only the DFT relaxation tells the two apart. There Eu is trivalent, with its 4f electrons held in the core, so their levels are left out of the gap. Our DFT code has no PAW file of Eu, Gd or Yb with 4f in the core, so VASP calculated these cells. The undoped ones are our DFT code's. The blank's layer has as many cations as this one. What HSE06 adds to the blank is taken from a blank with eight. No cell was tested for whether bonds still join the silica to the hafnia.", "check_against_measurements": "At this dose the method failed its check. With La, Al and Y, mean shifts from the blank were 0.37 V off, where predicting no shift gives 0.29, though the three came out in the measured order. From the stack with no layer, which wasn't the check's zero, they were 0.20 V off. The measured values were interpolated or scaled from other doses, and the other elements and quantities are unchecked at this one. No measured shift was compared for Eu. No measured shift was compared for Lu.", "limits": "There is no silicon channel, gate metal or fixed charge, and the layer was put at the interface by hand. The potentials have no explicit long-range electrostatics. PET-MAD's energies favour large dipoles more than r²SCAN's do, so it probably exaggerates differences between layers. The slab's free faces can set its gap. The melt's height is fixed by an assumed volume for each oxide, which the added thickness mostly repeats.", "note": "This is one small glass. Its step scatters from glass to glass by 0.6 to 1.2 V, depending on the layer, so only the mean of many is a prediction. A state's shares are of its weight inside VASP's PAW spheres, and another division would give other shares.", "zero_of_the_shifts": "The blank only adds HfO₂ to HfO₂, which should shift nothing, yet its vacuum step lies 0.41 ± 0.05 V from that of the stack with no layer, for an unknown cause. So the zero of these shifts is unsure by about that much, and those from the blank were mostly more negative than the measured ones.", "threshold_shift_of_all_cells_V": {"mean": -0.545, "standard_error": 0.083, "cells": 128, "mean_from_the_stack_with_no_layer": -0.135}, "r2SCAN": {"vacuum_step_hafnia_less_silica_eV": -2.734, "slab_gap_eV": 3.711, "highest_filled_state_shares": {"Si": 0.01, "O": 0.95, "Hf": 0.0, "Eu": 0.04, "Lu": 0.0}, "lowest_empty_state_shares": {"Si": 0.0, "O": 0.14, "Hf": 0.86, "Eu": 0.0, "Lu": 0.0}, "threshold_shift_V": 0.152, "largest_force_left_eV_per_angstrom": 0.156, "dopants": {"Eu": {"effective_coordination_number": 4.51, "oxygen_bond_angstrom": 2.265, "share_of_its_oxygens_on_Si": 0.6, "share_of_its_oxygens_on_Hf": 0.28}, "Lu": {"effective_coordination_number": 5.27, "oxygen_bond_angstrom": 2.19, "share_of_its_oxygens_on_Si": 0.48, "share_of_its_oxygens_on_Hf": 0.44}}, "Si_O_Si_bridges": 38, "oxygens_on_one_Si": 20, "O_O_bonds": 0}, "structure_from_the_learned_potentials": {"cell_angstrom": [10.5, 10.5, 31.0], "elements": "Si O O O O O Si O O O O O Si Si O Si O O O Si O O O Si O Si Si Si O O Si Si O Si Si Si O O O Si Si O Si O O Si O O O O O Si O Si O O O O Si O Si O Si O O O O O O O O O O O O O O O Hf Hf O O O O O Hf Hf Hf Hf O O O O O O O Hf O Hf Hf O Hf O Hf Hf O O O O O Hf O O O O O O Hf O O O Hf O O Hf Hf O Hf O O Hf O Hf Hf O Hf O O O O O O Hf Hf O O O Eu O O O O Eu Eu O O O Eu Lu Eu O Lu O O O Lu O Lu Eu O O O Lu Lu", "tags": "110111110011111110000100100001110110001000001000001010101010001011100111111222121221212111212211212222212221112112122112121111122212212211122211111111111111111111111111111111", "positions_angstrom": [[5.108, 7.995, 14.602], [8.983, 2.898, 12.413], [5.498, 1.942, 7.947], [4.671, 9.579, 11.443], [7.795, 5.176, 11.712], [3.912, 7.634, 10.013], [2.603, 6.73, 9.65], [9.484, 0.233, 12.093], [8.62, 5.064, 6.847], [3.021, 6.167, 8.153], [0.873, 1.981, 12.75], [6.295, 7.163, 11.25], [1.926, 0.934, 13.369], [5.951, 3.583, 14.47], [4.655, 4.21, 13.816], [10.257, 6.487, 14.387], [8.98, 7.61, 11.338], [2.45, 4.68, 5.944], [6.457, 4.384, 8.176], [3.416, 8.642, 6.408], [3.221, 0.674, 7.587], [8.137, 6.044, 9.389], [1.993, 8.897, 7.204], [6.089, 3.212, 7.125], [9.499, 6.078, 15.818], [8.752, 9.887, 7.469], [2.376, 6.126, 6.639], [6.188, 8.374, 7.959], [5.011, 3.895, 6.121], [3.83, 1.245, 9.989], [8.539, 4.378, 12.854], [3.36, 0.038, 11.016], [9.232, 0.253, 6.17], [7.837, 6.596, 10.903], [9.982, 1.726, 11.893], [0.744, 7.982, 7.731], [3.233, 3.182, 7.94], [9.786, 8.64, 7.642], [1.181, 7.554, 9.287], [7.53, 5.58, 7.963], [8.826, 3.444, 6.748], [0.48, 1.343, 7.787], [0.002, 1.269, 6.228], [3.533, 9.895, 5.378], [2.43, 5.814, 10.957], [3.462, 3.5, 6.34], [7.404, 2.807, 6.277], [4.726, 8.61, 7.342], [8.807, 0.345, 8.789], [3.287, 2.171, 5.434], [6.227, 3.68, 16.107], [3.953, 1.818, 8.489], [6.166, 9.177, 14.125], [2.821, 0.724, 5.981], [1.409, 4.197, 16.366], [9.991, 2.781, 5.821], [6.1, 1.968, 14.229], [9.069, 2.975, 8.29], [5.25, 8.252, 10.649], [6.768, 6.92, 7.541], [9.789, 1.638, 8.848], [0.836, 6.633, 6.801], [1.917, 5.588, 17.062], [7.237, 9.408, 7.295], [1.95, 9.844, 10.847], [9.66, 8.017, 14.183], [10.322, 1.97, 10.32], [3.229, 7.18, 5.727], [1.272, 0.677, 5.467], [7.486, 4.227, 14.115], [1.254, 5.597, 18.588], [6.172, 8.858, 9.473], [0.909, 0.318, 16.546], [1.234, 3.4, 19.968], [8.896, 1.861, 21.863], [10.073, 5.354, 25.573], [2.016, 5.36, 25.612], [7.584, 3.612, 23.804], [2.448, 1.819, 20.324], [0.868, 0.104, 25.193], [6.426, 3.745, 19.788], [10.11, 3.603, 23.616], [2.017, 8.853, 25.612], [8.98, 3.654, 19.987], [4.817, 5.366, 25.554], [10.102, 0.244, 21.438], [3.448, 8.858, 24.078], [10.327, 3.537, 21.481], [2.378, 5.184, 20.243], [3.651, 8.778, 21.897], [4.819, 1.865, 25.556], [0.938, 5.332, 21.623], [10.11, 7.106, 23.616], [4.859, 7.11, 23.595], [1.348, 9.943, 13.618], [6.239, 5.376, 21.713], [8.701, 5.361, 24.1], [1.248, 10.435, 20.175], [8.7, 1.862, 24.1], [0.868, 7.106, 25.194], [7.586, 7.113, 23.804], [6.109, 0.114, 25.188], [4.818, 8.863, 25.552], [2.605, 8.85, 20.052], [0.869, 3.605, 25.195], [2.33, 0.106, 23.794], [4.858, 3.609, 23.599], [8.796, 0.232, 19.735], [4.744, 0.764, 16.251], [3.715, 5.384, 21.945], [6.11, 3.612, 25.187], [8.468, 2.314, 17.616], [3.93, 0.09, 20.095], [7.258, 5.363, 25.617], [3.753, 1.857, 21.965], [2.332, 3.609, 23.797], [10.073, 8.862, 25.572], [4.52, 0.088, 18.079], [6.242, 8.927, 21.286], [2.019, 1.855, 25.612], [4.48, 7.081, 13.463], [6.11, 7.113, 25.184], [6.277, 1.726, 21.327], [8.936, 7.067, 19.953], [5.075, 7.035, 21.417], [7.677, 5.328, 20.144], [8.181, 5.499, 18.104], [3.449, 1.858, 24.08], [7.26, 1.865, 25.622], [7.582, 0.115, 23.806], [5.138, 3.612, 21.438], [7.258, 8.865, 25.618], [3.448, 5.361, 24.08], [5.187, 0.088, 21.623], [2.329, 7.108, 23.793], [8.7, 8.864, 24.098], [9.294, 8.9, 21.938], [3.659, 6.945, 19.896], [3.694, 3.623, 20.069], [4.857, 0.112, 23.599], [10.078, 1.855, 25.568], [10.108, 0.102, 23.613], [10.16, 7.029, 21.551], [7.649, 2.09, 19.756], [5.94, 9.108, 18.137], [8.896, 8.608, 17.556], [9.791, 5.234, 13.425], [1.73, 8.892, 15.542], [0.932, 1.795, 21.806], [6.273, 6.848, 19.634], [1.053, 7.692, 20.327], [6.214, 1.191, 18.568], [0.076, 8.947, 11.9], [3.104, 5.596, 13.029], [2.701, 1.464, 14.685], [3.314, 0.869, 12.456], [8.107, 0.091, 15.89], [8.327, 4.291, 16.441], [6.7, 1.561, 16.45], [9.52, 0.266, 17.502], [6.005, 7.304, 15.805], [9.921, 6.794, 17.948], [3.504, 5.704, 17.094], [8.916, 5.354, 21.934], [3.848, 8.914, 15.167], [7.904, 8.583, 15.417], [3.218, 8.935, 18.112], [4.737, 0.366, 14.131], [4.884, 7.172, 17.836], [1.24, 7.068, 16.659], [2.942, 1.559, 18.31], [1.353, 6.654, 14.056], [7.534, 8.73, 19.503], [2.059, 2.157, 16.537]]}, "structure_after_r2SCAN": {"cell_angstrom": [10.5, 10.5, 31.0], "elements": "Si O O O O O Si O O O O O Si Si O Si O O O Si O O O Si O Si Si Si O O Si Si O Si Si Si O O O Si Si O Si O O Si O O O O O Si O Si O O O O Si O Si O Si O O O O O O O O O O O O O O O Hf Hf O O O O O Hf Hf Hf Hf O O O O O O O Hf O Hf Hf O Hf O Hf Hf O O O O O Hf O O O O O O Hf O O O Hf O O Hf Hf O Hf O O Hf O Hf Hf O Hf O O O O O O Hf Hf O O O Eu O O O O Eu Eu O O O Eu Lu Eu O Lu O O O Lu O Lu Eu O O O Lu Lu", "tags": "110111110011111110000100100001110110001000001000001010101010001011100111111222121221212111212211212222212221112112122112121111122212212211122211111111111111111111111111111111", "positions_angstrom": [[5.056, 8.05, 14.653], [9.028, 2.934, 12.479], [5.498, 1.942, 7.947], [4.68, 9.575, 11.432], [7.768, 5.146, 11.733], [3.898, 7.616, 10.036], [2.592, 6.723, 9.647], [9.465, 0.271, 12.128], [8.62, 5.064, 6.847], [3.021, 6.167, 8.153], [0.905, 1.992, 12.725], [6.274, 7.139, 11.269], [1.933, 0.937, 13.362], [5.956, 3.622, 14.594], [4.647, 4.27, 13.98], [10.162, 6.58, 14.444], [8.953, 7.56, 11.382], [2.45, 4.68, 5.944], [6.457, 4.384, 8.176], [3.416, 8.642, 6.408], [3.221, 0.674, 7.587], [8.122, 6.031, 9.403], [1.993, 8.897, 7.204], [6.089, 3.212, 7.125], [9.442, 6.181, 15.896], [8.752, 9.887, 7.469], [2.376, 6.126, 6.639], [6.188, 8.374, 7.959], [5.011, 3.895, 6.121], [3.849, 1.274, 10.005], [8.518, 4.395, 12.9], [3.402, 0.064, 11.033], [9.232, 0.253, 6.17], [7.807, 6.564, 10.917], [9.986, 1.753, 11.902], [0.744, 7.982, 7.731], [3.233, 3.182, 7.94], [9.786, 8.64, 7.642], [1.177, 7.564, 9.293], [7.53, 5.58, 7.963], [8.826, 3.444, 6.748], [0.48, 1.343, 7.787], [0.002, 1.269, 6.228], [3.533, 9.895, 5.378], [2.391, 5.803, 10.952], [3.462, 3.5, 6.34], [7.404, 2.807, 6.277], [4.726, 8.61, 7.342], [8.807, 0.345, 8.789], [3.287, 2.171, 5.434], [6.302, 3.711, 16.225], [3.953, 1.818, 8.489], [6.109, 9.246, 14.215], [2.821, 0.724, 5.981], [1.262, 4.1, 16.528], [9.991, 2.781, 5.821], [6.04, 1.991, 14.401], [9.069, 2.975, 8.29], [5.243, 8.237, 10.656], [6.768, 6.92, 7.541], [9.789, 1.638, 8.848], [0.836, 6.633, 6.801], [1.829, 5.492, 17.208], [7.237, 9.408, 7.295], [1.973, 9.901, 10.866], [9.556, 8.108, 14.278], [10.298, 1.983, 10.327], [3.229, 7.18, 5.727], [1.272, 0.677, 5.467], [7.471, 4.217, 14.155], [1.158, 5.571, 18.731], [6.175, 8.828, 9.481], [0.935, 0.378, 16.614], [1.208, 3.37, 20.098], [8.868, 1.803, 22.0], [10.064, 5.299, 25.658], [2.007, 5.305, 25.697], [7.575, 3.557, 23.889], [2.405, 1.772, 20.434], [0.859, 0.049, 25.278], [6.391, 3.707, 19.903], [10.101, 3.549, 23.701], [2.008, 8.798, 25.697], [8.932, 3.584, 20.118], [4.808, 5.311, 25.639], [10.054, 0.188, 21.542], [3.439, 8.804, 24.163], [10.294, 3.487, 21.581], [2.329, 5.15, 20.359], [3.633, 8.742, 22.005], [4.81, 1.81, 25.641], [0.887, 5.283, 21.727], [10.101, 7.051, 23.701], [4.85, 7.056, 23.68], [1.346, 9.953, 13.623], [6.204, 5.34, 21.789], [8.692, 5.307, 24.185], [1.203, 10.36, 20.303], [8.691, 1.807, 24.185], [0.859, 7.052, 25.28], [7.577, 7.059, 23.89], [6.1, 0.059, 25.273], [4.809, 8.808, 25.637], [2.582, 8.803, 20.16], [0.86, 3.55, 25.28], [2.321, 0.051, 23.879], [4.849, 3.554, 23.684], [8.723, 0.181, 19.878], [4.598, 0.872, 16.398], [3.687, 5.338, 22.046], [6.101, 3.558, 25.272], [8.379, 2.261, 17.793], [3.884, 0.035, 20.196], [7.249, 5.308, 25.702], [3.714, 1.793, 22.067], [2.323, 3.554, 23.882], [10.064, 8.807, 25.657], [4.454, 0.051, 18.189], [6.195, 8.889, 21.343], [2.01, 1.8, 25.697], [4.394, 7.164, 13.51], [6.101, 7.058, 25.269], [6.223, 1.681, 21.432], [8.917, 7.031, 20.031], [5.057, 6.99, 21.503], [7.663, 5.275, 20.222], [8.232, 5.417, 18.196], [3.44, 1.803, 24.165], [7.251, 1.81, 25.707], [7.573, 0.06, 23.891], [5.103, 3.572, 21.53], [7.248, 8.81, 25.703], [3.439, 5.306, 24.165], [5.143, 0.042, 21.711], [2.32, 7.054, 23.878], [8.691, 8.809, 24.184], [9.264, 8.841, 22.05], [3.636, 6.906, 20.017], [3.651, 3.584, 20.192], [4.848, 0.057, 23.684], [10.068, 1.8, 25.654], [10.099, 0.047, 23.698], [10.116, 6.978, 21.639], [7.584, 2.041, 19.863], [5.896, 9.093, 18.234], [8.846, 8.596, 17.655], [9.725, 5.298, 13.514], [1.657, 8.898, 15.593], [0.879, 1.744, 21.885], [6.27, 6.806, 19.717], [1.058, 7.635, 20.493], [6.123, 1.16, 18.703], [0.074, 8.953, 11.849], [3.037, 5.603, 13.053], [2.671, 1.46, 14.702], [3.358, 0.867, 12.501], [8.003, 0.121, 16.033], [8.495, 4.207, 16.484], [6.61, 1.594, 16.611], [9.513, 0.275, 17.618], [5.956, 7.33, 15.835], [9.872, 6.79, 18.014], [3.422, 5.513, 17.29], [8.874, 5.314, 22.025], [3.821, 8.956, 15.29], [7.815, 8.635, 15.508], [3.17, 8.896, 18.226], [4.686, 0.429, 14.258], [4.849, 7.09, 17.891], [1.234, 6.987, 16.758], [2.874, 1.502, 18.457], [1.26, 6.773, 14.107], [7.489, 8.681, 19.57], [2.188, 2.114, 16.604]]}, "run_times": ["melt and quench of 2 cells with the learned potential PET-MAD, 64 runs (174 atoms): 2,977 to 5,186 s each on 4 vCPUs (AMD EPYC, Intel Xeon).", "r²SCAN relaxation in VASP, 128 runs (174 atoms): 2,202 to 7,858 s each on 16 vCPUs (AMD EPYC, Intel Xeon).", "HSE06 single point in VASP, 4 runs (174 atoms): 1,638 to 2,605 s each on 16 vCPUs (AMD EPYC, Intel Xeon)."]}